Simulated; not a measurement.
{"formula": "SnGeVO6", "space_group": "P4_2nm", "property": "orbital make-up of the electronic states", "method": {"name": "r²SCAN+U (U = 1 eV on V), with Löwdin's projections of the states", "program": "our DFT code", "known_error": "In our tests on eleven compounds of Cr to Ni, VASP's U, which acts on other orbitals than our DFT code's, gave the d states 1 to 9 points more of the valence edge, in one made the lowest empty state another band's, and moved the d states' centre up by up to 0.4 eV and the anion's p down by up to 0.6 in the five where those were compared, while another choice of orbitals often changes a share by 10 to 60% of itself."}, "notes": ["Our DFT code projects the states on free atoms' orbitals, made orthogonal by Löwdin's method, and our own script averages over energy, so counts and shares are approximate.", "A shell's centre is the mean energy of the middle 80% of its filled states, over all its element's atoms, and its marks are the means around their 10% and 90% points. Its count includes its share of the bonds, so a formally empty shell has one too.", "What a shell has below the lowest energy that is counted, as in the 2s bands of N, O and F, is left out, so its count can be short.", "Energies are from the valence-band top, and states are counted down to −12 eV, or −17 for Sn 5s and Ge 4s. A shell may have gaps between its marks, so its centre is a mean and needn't be a level. Weight in a distant band can pull a mark far out, and the centre too.", "The U lowers the filled states of the shell that it acts on and raises the empty ones, so these figures depend on its size.", "The shares of the highest filled and the lowest empty state are means over any states that are degenerate with them. Those within 0.3 eV can differ, since a flatter band nearby can outweigh that state.", "The rest of the states lies in shells that aren't named, such as most elements' outer s, or in no orbital, as between the atoms. Most metals' empty p shells aren't projected on, so their neighbours' counts and shares take in part of that weight.", "These states are calculated without spin–orbit coupling, which would split Sn 5p.", "The remaining notes are on the crystal's structure and ground state.", "r²SCAN+U can choose the wrong magnetic order, or give one to a crystal that really has none.", "A U can give moments to a compound with one d electron that really has none, as it does the metal SrVO₃, and VO₂, whose ions really pair."], "caution": "The crystal's structure or ground state is in some doubt; see the notes after the results.", "values": {"filled_shells": {"Sn 5s": {"electrons_per_atom": 0.6, "centre_eV": -7.05, "lower_mark_eV": -8.7, "upper_mark_eV": -3.8}, "Sn 5p": {"electrons_per_atom": 0.8, "centre_eV": -4.65, "lower_mark_eV": -6.6, "upper_mark_eV": -2.5}, "Ge 4s": {"electrons_per_atom": 0.6, "centre_eV": -8.17, "lower_mark_eV": -8.9, "upper_mark_eV": -5.2}, "Ge 4p": {"electrons_per_atom": 0.9, "centre_eV": -5.15, "lower_mark_eV": -6.6, "upper_mark_eV": -3.1}, "V 3d": {"electrons_per_atom": 2.9, "centre_eV": -2.82, "lower_mark_eV": -5.9, "upper_mark_eV": -0.1}, "O 2p": {"electrons_per_atom": 5.0, "centre_eV": -3.15, "lower_mark_eV": -6.4, "upper_mark_eV": -1.1}}, "shares_within_0.3_eV_of_the_valence_band_top_percent": {"V 3d": 71, "O 2p": 24, "Sn 5s": 2, "Ge 4s": 1, "Ge 4p": 1, "Sn 5p": 1, "the rest": 1}, "shares_within_0.3_eV_of_the_conduction_band_bottom_percent": {"V 3d": 76, "O 2p": 18, "Sn 5p": 1, "Sn 5s": 1, "Ge 4p": 1, "Ge 4s": 1, "the rest": 2}, "shares_of_the_highest_filled_state_percent": {"V 3d": 67, "O 2p": 29, "Sn 5s": 1, "Ge 4p": 1, "Ge 4s": 1, "the rest": 1}, "shares_of_the_lowest_empty_state_percent": {"V 3d": 79, "O 2p": 14, "Sn 5p": 2, "Ge 4p": 2, "Sn 5s": 1, "Ge 4s": 1, "the rest": 2}}, "structure": {"cell": {"a": 4.534, "c": 9.077}, "sites": [["Sn", "2a", 0, 0, 0], ["Ge", "2a", 0, 0, 0.3342], ["V", "2a", 0, 0, 0.6663], ["O", "4c", 0.1835, 0.1835, 0.4981], ["O", "4c", 0.2012, 0.2012, 0.178], ["O", "4c", 0.2051, 0.2051, 0.8273]], "relaxed_in": "r²SCAN+U (U = 1 eV on V)", "starting_structure": "a calculated one from the Alexandria database"}, "ground_state": {"method": "r²SCAN+U", "program": "our DFT code", "energy_above_hull_meV_per_atom": 23, "magnetic_order": "antiferromagnetic"}, "notes_on_the_results": {"notes": ["The remaining notes are on the crystal's structure and ground state.", "The electrons with a U may settle in several states, and this is the lowest that a search found in this cell."]}, "run_times": {"this_property": ["Our DFT code, r²SCAN+U single point with density of states (18 atoms, 108 k-points, 864-point k-mesh for the density of states, spin-polarised): 67 s on 16 vCPUs (AMD EPYC)."]}}